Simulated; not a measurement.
{"formula": "Sr2Pd2In3", "space_group": "C2/m", "property": "orbital make-up of the electronic states", "method": {"name": "r²SCAN, with Löwdin's projections of the states", "program": "our DFT code", "known_error": "In our tests on 61 crystals, our DFT code and VASP agreed within 0.05 eV on a centre and 1 point on a share nine times in ten, but another choice of orbitals often changes a share by 10 to 60% of itself, and typically moves a centre by 0.1 eV, or by 0.3 for an early metal's d and 0.7 for a metal's p."}, "notes": ["Our DFT code projects the states on free atoms' orbitals, made orthogonal by Löwdin's method, and our own script averages over energy, so counts and shares are approximate.", "A shell's centre is the mean energy of the middle 80% of its filled states, over all its element's atoms, and its marks are the means around their 10% and 90% points. Its count includes its share of the bonds, so a formally empty shell has one too.", "Energies are from the Fermi level, and states are counted down to −12 eV, or −17 for In 5s and In 5p. A shell may have gaps between its marks, so its centre is a mean and needn't be a level. Weight in a distant band can pull a mark far out, and the centre too.", "Densities of states are of both spins, and are converged to about 5%, except beside narrow peaks and in dips. Those at the Fermi level are averaged over about 0.1 eV, so beside a steep edge they take in its tail.", "The rest of the states lies in shells that aren't named, such as most elements' outer s, or in no orbital, as between the atoms. Most metals' empty p shells aren't projected on, so their neighbours' counts and shares take in part of that weight.", "The empty d shell of Sr is projected on for the shares, and not for the counts.", "The d shell of Sr is wide enough to take in part of the neighbours' states, so its weight at the Fermi level can be too high.", "These states are calculated without spin–orbit coupling, which would split In 5p."], "values": {"filled_shells": {"Pd 4d": {"electrons_per_atom": 9.4, "centre_eV": -3.06, "lower_mark_eV": -4.0, "upper_mark_eV": -2.1}, "In 5s": {"electrons_per_atom": 1.3, "centre_eV": -5.59, "lower_mark_eV": -7.8, "upper_mark_eV": -1.5}, "In 5p": {"electrons_per_atom": 2.4, "centre_eV": -2.42, "lower_mark_eV": -5.8, "upper_mark_eV": -0.3}}, "states_at_the_fermi_level_per_eV_per_atom": 0.45, "mean_states_per_eV_per_atom_in_ranges_from_the_fermi_level": {"−1.5 to 0 eV": 0.44, "−0.3 to 0 eV": 0.55, "0 to 0.3 eV": 0.42, "0 to 1.5 eV": 0.46}, "shares_at_the_fermi_level_percent": {"In 5p": 50, "Sr 4d": 25, "Pd 4d": 12, "In 5s": 4, "the rest": 9}, "states_at_the_fermi_level_per_eV_per_atom_of_its_element": {"Sr 4d": 0.4, "Pd 4d": 0.19, "In 5s": 0.046, "In 5p": 0.52}}, "structure": {"cell": {"a": 11.186, "b": 4.485, "c": 7.928, "beta": 117.32}, "sites": [["Sr", "4i", 0.3598, 0, 0.2268], ["Pd", "4i", 0.3714, 0, 0.7975], ["In", "2a", 0, 0, 0], ["In", "4i", 0.1427, 0, 0.4425]], "relaxed_in": "r²SCAN", "starting_structure": "a calculated one from the Alexandria database"}, "ground_state": {"method": "r²SCAN", "program": "our DFT code", "energy_above_hull_meV_per_atom": 33, "magnetic_order": "none"}, "notes_on_the_results": {"notes": ["Within 1.5 eV of the Fermi level the density of states, per eV and atom and averaged over about 0.1 eV, is highest (0.60) at −0.25 eV. Within 1.5 eV of the Fermi level it is lowest (0.30) at −0.65 eV."]}, "run_times": {"this_property": ["Our DFT code, r²SCAN single point with density of states, 2 runs (7 atoms, 9×9×9 k-mesh, 17×17×17 k-mesh for the density of states): 58 to 67 s each on 16 vCPUs (AMD EPYC).", "Of these, the runs added for the analysis of the shells (methods run: r²SCAN) used 18 vCPU-minutes.", "Of these, the runs added for the analysis of the Fermi level (methods run: r²SCAN) used 15 vCPU-minutes.", "A calculation may also rest on runs that weren't added for it."]}}